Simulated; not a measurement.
{"formula": "AgIrF5", "space_group": "C2/c", "property": "relaxed structure and formation energy", "method": {"name": "r²SCAN", "program": "Our DFT code, and our DFT code for spin–orbit coupling, in r²SCAN's locally collinear form", "known_error": "On oxides and halides in our tests, it missed measured formation enthalpies by 0.07 eV per atom and volumes by 1% on average. Its competing phases and elements may have used any of our builds. Put on one zero, their energies agreed within 0.13 meV per atom in nine of ten, but about one magnetic run in fifty ended in another state."}, "notes": ["A learned potential took the relaxation's first steps, and DFT finished it. No distortion of lower symmetry was looked for, except any that an order of spins or orbitals brings, so the crystal may be unstable against one.", "The values with spin–orbit coupling rest on a further run, with no atom moved and the spins started along c. All the others leave it out. In our tests on six compounds, our DFT code and VASP differed by 0.01 eV per atom on average in the coupling's effect on the formation energy.", "The hull is built from a list of measured and predicted phases of these elements, in the same method. Most of those were relaxed by a learned potential and then loosely by DFT, which in a few left the potential's cell as it was.", "In our tests the cohesive energies of 22 transition metals missed by 0.4 eV per atom on average, and a compound carries its elements' errors in proportion.", "A label such as F1 counts that element's sites, in the structure's order.", "The formation energy is relative to fcc Ag, fcc Ir and F₂ molecules.", "The magnetic orders were compared without spin–orbit coupling, which is strong on Ir, and can change which is lowest.", "r²SCAN can choose the wrong magnetic order, or give one to a crystal that really has none."], "caution": "Some of these results are doubtful; see the notes after them.", "structure": {"cell": {"a": 8.687, "b": 6.869, "c": 7.46, "beta": 109.7}, "sites": [["Ag", "4e", 0, 0.478, 0.25], ["Ir", "4a", 0, 0, 0], ["F", "4e", 0, 0.1065, 0.25], ["F", "8f", 0.0686, 0.2631, 0.9772], ["F", "8f", 0.2217, 0.0839, 0.6223]], "relaxed_in": "r²SCAN", "before_relaxation": {"source": "a calculated one from the Alexandria database", "space_group": "C2/c", "cell": {"a": 8.886, "b": 7.009, "c": 7.611, "beta": 110.45}, "sites": [["Ag", "4e", 0, 0.4803, 0.25], ["Ir", "4a", 0, 0, 0], ["F", "4e", 0, 0.0987, 0.25], ["F", "8f", 0.0623, 0.2654, 0.9805], ["F", "8f", 0.2228, 0.0777, 0.6206]]}}, "values": {"formation_energy_eV_per_atom": -1.534, "energy_above_hull_meV_per_atom": 22, "cohesive_energy_eV_per_atom": 3.59, "band_gap_eV": 0.62, "gap_is_direct": false, "least_direct_gap_eV": 0.68, "density_g_per_cm3": 6.26, "volume_Å3_per_atom": 14.97, "magnetic_order": "antiferromagnetic", "kind_of_order_is_decided_in_this_method": true, "net_moment_μB_per_formula_unit": 0.0, "formation_energy_with_spin_orbit_eV_per_atom": -1.56, "band_gap_with_spin_orbit_eV": 0.62, "dimensions_of_bonding": 3, "is_polar": false, "nearest_neighbours_Å": {"Ir–F": 1.92, "Ag–F": 2.32}, "neighbours": {"Ag": "7 F at 2.32 to 2.74 Å", "Ir": "6 F (2 at 1.92, 2 at 1.93 and 2 at 2.00 Å) [IrF₆ octahedron, angles 81 to 99°]", "F1": "2 Ir at 2.00 Å (137° apart) and 1 Ag at 2.55 Å", "F2": "1 Ir at 1.93 Å and 2 Ag at 2.39 and 2.74 Å", "F3": "1 Ir at 1.92 Å and 1 Ag at 2.32 Å (Ir–F–Ag 152°)"}, "shortest_distances_of_other_pairs_Å": {"Ir–Ir": 3.73, "Ag–Ag": 3.74, "Ag–Ir": 3.78}, "lowest_mixture_of_other_formulas": [{"formula": "AgIrF6", "space_group": "R-3", "share_of_atoms": 0.762, "formation_energy_eV_per_atom": -1.606, "structure_is_from": "OQMD"}, {"formula": "Ag2IrF6", "space_group": "P4_2/mnm", "share_of_atoms": 0.214, "formation_energy_eV_per_atom": -1.488, "structure_is_from": "OQMD"}, {"formula": "Ir", "share_of_atoms": 0.024}], "energy_above_that_mixture_meV_per_atom": 9}, "notes_on_the_results": {"notes": ["Through its 7 F, Ag shares edges with 2 Ag and 2 Ir, and corners with 4 Ir. Through its 6 F, Ir shares edges with 2 Ag, and corners with 4 Ag and 2 Ir (Ir–F–Ir 137°).", "The crystal lies 22 meV per atom above another structure of this formula, one built by analogy with a form of AgGeF₅, in space group C2/c too but with its atoms arranged differently. That structure has a formation energy of −1.556 eV per atom and 15.7 Å³ per atom, and is listed with 14 atoms in its primitive cell. On its own mesh of k-points, that structure's gap is 0.4 eV in r²SCAN (a full calculation may find another magnetic order, and a gap that differs by about 1 eV).", "The band gap is indirect, from the zone-boundary point k = (0.5, 0.5, 0) to the zone-boundary point k = (1, 0, −0.5). The least direct gap lies at a point near k = (0.77, 0.07, −0.04). Here k is in the reciprocal axes of the conventional cell.", "Without a U, the gap in r²SCAN of a compound with moments on an open d shell can be several times too narrow.", "Spin–orbit coupling takes its largest spin moment from 0.47 to 0.32 μB.", "The two runs' gaps are 0.64 eV with the coupling and 0.64 eV without it, and the gap that is given adds that change to the ground state's own. With the coupling, single spins ended up to 18° from their starting order and axis, so its changes include that.", "With spin–orbit coupling, Ir's spin density can point many ways within each atom, and r²SCAN has no unique form for that. The run with it takes the locally collinear form, which follows the spin's direction at each point. The gap and Ir's spin can depend strongly on that choice, and on the code. The projected form, which is our DFT code's default and takes only the spin along one axis, tends to give narrower gaps, and the multicollinear form wider ones. None is known to be the most accurate. We haven't tested this form's energies or densities of states against another code."]}, "run_times": {"relaxation_and_ground_state": ["The learned potential PET-MAD, first guess at the structure, which DFT may not use (14 atoms): 13 s on 4 vCPUs (Intel Xeon).", "Our DFT code, r²SCAN single point, 6 runs (14 atoms): from 7 s (60 k-points, light settings) to 16 s (48 k-points, spin-polarised) on 4 vCPUs, summing to 70 s.", "Our DFT code, r²SCAN single point, 9 runs (spin-polarised): from 7 s (14 atoms, 60 k-points, light settings) to 25 s (56 atoms, 18 k-points, light settings) on 16 vCPUs (AMD EPYC), summing to 2.0 min.", "Our DFT code, r²SCAN relaxation (14 atoms, 120 k-points, spin-polarised, 6 steps): 17 s on 16 vCPUs (AMD EPYC).", "Our DFT code, r²SCAN single point with band energies, 2 runs (14 atoms, 192 k-points, spin-polarised): 28 s (bands at 89 k-points) and 49 s (bands at 326 k-points) on 16 vCPUs (AMD EPYC).", "Our DFT code, r²SCAN single point with band energies (14 atoms, 60 k-points, bands at 18 k-points, spin-polarised): 54 s on 4 vCPUs (Intel Xeon).", "Our DFT code, r²SCAN+SOC single point with band energies (14 atoms, 60 k-points, bands at 18 k-points, with a search for the band edges over many further k-points): 13 min on 4 vCPUs (Intel Xeon).", "Together these used 2.0 vCPU-hours."]}}